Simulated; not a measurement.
{"formula": "RaCrF6", "space_group": "C2/m", "property": "effective masses", "method": {"name": "r²SCAN+U without spin–orbit coupling or phonons, as the bare bands' conductivity masses, averaged over each edge's carriers at 300 K", "program": "The DFT code and BoltzTraP2 26.3.1"}, "notes": ["A carrier's mass is the harmonic mean over directions.", "The distance to the next band is the least at one k-point, among the states within 0.1 eV of the edge.", "A density-of-states mass is that of one band with both spins which would hold as many carriers.", "The moments are held in their order, which a real crystal may have lost at 300 K. Another order, even of nearly the same energy, can halve or double a heavy mass.", "Values are capped at 50 mₑ. A heavier mass is only rough, and the interpolation's noise can make it far too light.", "These masses can depend strongly on the U, and with the same U two codes differed by a quarter in one of our tests. Real carriers in such a crystal may hop as small polarons, which are left out.", "Coordinates of k are in the reciprocal axes of the conventional cell.", "The remaining notes are on the crystal's structure and ground state.", "Nearly all the compounds of Ra from which the hull is built are copies of like elements' compounds, so a missing competing phase is likelier than usual.", "In our tests on five chlorides and bromides, the gap in r²SCAN with a U was up to 1.5 eV too narrow. We have tested no fluoride, whose gap may be several eV too narrow.", "r²SCAN+U can choose the wrong magnetic order, or give one to a crystal that really has none.", "With a U, an order of the d orbitals can distort a crystal far more than it really does."], "caution": "Some of these results are doubtful; see the notes after them.", "structure": {"cell": {"a": 6.558, "b": 7.557, "c": 4.868, "beta": 102.45}, "sites": [["Ra", "2a", 0, 0, 0], ["Cr", "2d", 0, 0.5, 0.5], ["F", "4i", 0.2341, 0, 0.5771], ["F", "8j", 0.0913, 0.3325, 0.7642]], "relaxed_in": "r²SCAN+U (U = 1 eV on Cr)", "starting_structure": "a guess, made by putting other elements into another crystal's structure, with its cell estimated from like compounds, by learned potentials and a fit to DFT's volumes"}, "values": {"electron_mass_mₑ": 23, "electron_masses_by_direction_mₑ": {"at 3° from c": 10, "at 3° from the normal to the bc plane": 42, "along b": "over 50"}, "electron_density_of_states_mass_mₑ": 11, "effective_density_of_conduction_states_at_300_K_per_cm3": 9.1e+20, "conduction_bottom_at": "zone-boundary point k = (0, 1, 0)", "distance_to_the_next_conduction_band_of_its_spin_eV": 2.5, "distance_to_the_conduction_bottom_of_the_other_spin_eV": 1.49, "hole_mass_mₑ": 7.9, "hole_masses_by_direction_mₑ": {"along b": 5.7, "at 12° from a": 7.8, "at 12° from the normal to the ab plane": 13}, "hole_density_of_states_mass_mₑ": 5.1, "effective_density_of_valence_states_at_300_K_per_cm3": 2.9e+20, "valence_top_at": "zone-boundary point k = (0, 1, 0)", "distance_to_the_next_valence_band_of_its_spin_eV": 0.04, "distance_to_the_valence_top_of_the_other_spin_eV": 1.27}, "ground_state": {"method": "r²SCAN+U", "program": "dft", "energy_above_hull_meV_per_atom": 0, "magnetic_order": "ferromagnetic", "kind_of_order_is_decided_in_this_method": false}, "notes_on_the_results": {"notes": ["Electrons, whose edge lies at the zone-boundary point k = (0, 1, 0): 10.0 mₑ at 3° from c, 41.7 at 3° from the normal to the bc plane and 130 along b, with a harmonic mean of 22.8. Their density-of-states mass, that of one band with both spins which would hold as many carriers as all their valleys do, is 11.0 mₑ. At the edge's own wavevector, the next band of its spin lies 2.82 eV higher. Among the states within 0.1 eV of the edge, that vertical distance falls to about 2.50 eV. The other spin's edge lies about 1.49 eV higher.", "The gap of these bands, 1.10 eV, is well under HSE06's, 3.12, but HSE06 can overstate the gaps of such compounds, so either may be the nearer.", "The remaining notes are on the crystal's structure and ground state.", "The crystal's relaxation began in space group R-3m with 8 atoms in the primitive cell, and didn't keep that symmetry.", "The magnetic order is undecided, since the lowest states are too close to rank with confidence.", "The gap depends on the order: in r²SCAN+U and on the same k-points, another state, with opposed spins and no net moment, has a gap that is 0.09 eV wider."], "on_the_method": {"known_error": "We have no test on magnets or on bands as narrow as its electrons' and holes', whose masses depend strongly on the functional and the U, and whose real carriers often hop as small polarons."}}, "run_times": {"this_property": ["r²SCAN+U single point with band energies, 4 runs (8 atoms, 384 k-points, spin-polarised): from 24 s to 37 s (both of those: bands at 320 k-points) on 16 vCPUs, summing to 2.0 min.", "BoltzTraP2, band interpolation and Boltzmann transport (8 atoms, 3 bands, 391 irreducible k-points): 6 s on 4 vCPUs (AMD EPYC).", "Together these used 32 vCPU-minutes."]}}